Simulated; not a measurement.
{"formula": "Pr3ReO7", "space_group": "Cmcm", "property": "band gap", "method": {"name": "HSE06, without phonons or spin–orbit coupling", "program": "our DFT code", "known_error": "In our one test on a magnet of a 4d or 5d metal HSE06's gap was about 2 eV wider than the measured one, and in 44 magnetic insulators of 3d metals it missed by 0.7 eV on average."}, "notes": ["Real 4f levels can lie within the gap, and absorb light below it.", "Spin–orbit coupling, which is left out, may change this gap.", "An atomic sphere holds only a third to three quarters of a 4d or 5d ion's spin.", "Coordinates of k are in the reciprocal axes of the conventional cell.", "The remaining notes are on the crystal's structure and ground state.", "Pr is calculated as trivalent, with its 4f electrons held in the core, so their moment and levels are left out. Its PAW file is pslibrary's, regenerated with an added f projector that was set by agreement with VASP.", "Pr's filled 4f level can really lie above the anions' bands, and narrow the gap greatly. Pr₂O₃'s measured optical gap is 3.9 eV (quoted by Boust et al., arXiv:2110.00400), while in our test HSE06 gave 5.3 with Pr's 4f shell frozen.", "The ground state's values with spin–orbit coupling are our DFT code's without it, plus the changes that VASP finds in r²SCAN, since our DFT code can't add it with our PAW files that hold 4f electrons in the core.", "The magnetic orders were compared without spin–orbit coupling, which is strong on Re, and can change which is lowest.", "r²SCAN can choose the wrong magnetic order, or give one to a crystal that really has none."], "caution": "Some of these results are doubtful; see the notes after them.", "structure": {"cell": {"a": 11.023, "b": 7.46, "c": 7.688}, "sites": [["Pr", "4a", 0, 0, 0], ["Pr", "8g", 0.2202, 0.3084, 0.25], ["Re", "4b", 0, 0.5, 0], ["O", "4c", 0, 0.4243, 0.25], ["O", "8g", 0.1307, 0.0259, 0.25], ["O", "16h", 0.1244, 0.3168, 0.5384]], "relaxed_in": "r²SCAN", "starting_structure": "a measured one from the Crystallography Open Database"}, "values": {"band_gap_eV": 1.62, "gap_type": "indirect", "valence_top_at": "zone-boundary point k = (0, 0, 0.5)", "conduction_bottom_at": "Γ", "least_direct_gap_eV": 1.66, "least_direct_gap_at": "zone-boundary point k = (0, 0, 0.5)", "band_gap_with_spin_orbit_eV": null, "sizes_of_the_largest_moments_within_atomic_spheres_μB": {"Re": 0.91}}, "ground_state": {"method": "r²SCAN", "program": "our DFT code", "energy_above_hull_meV_per_atom": 44, "band_gap_eV": 0.42, "band_gap_with_spin_orbit_eV": 0.35, "magnetic_order_without_4f_moments": "antiferromagnetic"}, "notes_on_the_results": {"notes": ["HSE06 can hold up moments and open a false gap in a compound of a 4d or 5d metal that is really a metal, as many ruthenates and molybdates are.", "HSE06 with spin–orbit coupling isn't set up here for magnets. The change that the coupling makes in VASP's r²SCAN would leave a gap of 1.54 eV, but what it does to this partly filled shell there needn't hold in HSE06."]}, "run_times": {"this_property": ["Our DFT code, HSE06 single point with band energies (22 atoms, 36 k-points, bands at 4 k-points, spin-polarised): 9.1 min on 16 vCPUs (AMD EPYC)."]}}